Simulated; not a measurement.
{"title": "HF turning NH₂ into NH₃, on bare β-Mo₂N(001) (after 2 HF)", "sort": "an anion's removal by an acid", "process": "chemical etching, by neutral molecules or atoms in a vacuum, with no ions, light or solvent", "equation": "*Mo + *NH₂ + HF(g) → *Mo–F + NH₃(g)", "notation": "A star marks an atom that is bound to the rest of the solid, a dot a dangling bond, and (g) one molecule or atom in the gas. A cation is written with every halogen that touches it, shared ones included, and without its other anions, so that isn't its valence.", "surface": "bare β-Mo₂N(001). The surface had already been through *Mo + *N + HF(g) → *Mo–F + *N–H. Then came *Mo + *NH + HF(g) → *Mo–F + *NH–H. Each earlier step gave the lowest such product that a search found, whatever its barrier.", "molecules": ["HF, hydrogen fluoride"], "series": [{"series": "A molecule parts over two of the surface's atoms (the etchant: HF; the proton's relay: none; the earlier steps: 2 × HF on one anion; the atoms to which its halves are drawn: a cation and NH₂)", "what_changes": "the surface and its site", "here": "bare β-Mo₂N(001); Mo and NH₂"}, {"series": "A molecule parts over two of the surface's atoms (the etchant: HX; the proton's relay: none; the surface: bare β-Mo₂N(001); the earlier steps: 2 × HX on one N; the atoms to which its halves are drawn: Mo and NH₂)", "what_changes": "the halogen X", "here": "F"}], "method": {"slab": "The slab was cut from the bulk crystal, with 4 atomic layers. The lowest 2 are held at the bulk's places. The best arrangements from annealing with the learned potential PET-MAD-S were at most 0.01 eV lower in DFT. For this record DFT relaxed all but the 48 held atoms of the slab's 100 (Mo₆₄N₃₂H₂F₂), in a periodic cell of 12.01 by 12.01 Å at 90° (1.44 nm²) that is 22.5 Å high.", "dft": "Plane-wave PAW DFT, with a cutoff of 570 eV (around which the plane waves fade out), a 3×3 mesh of k-points centred on Γ, Gaussian smearing of 0.2 eV and a dipole correction. Each gas is one molecule in a box, at the same cutoff. Structures were converged on r²SCAN+rVV10's own forces, to 0.03 eV/Å unless a doubt says otherwise, by our optimiser, in which a learned potential only chooses the next point. Each energy is then a single point with a search for lower electronic states, magnetic ones included. The values in rev-vdW-DF2 and RPBE are such single points on r²SCAN+rVV10's structures, and not those methods' own minima or saddles. RPBE has no dispersion term, so can put a state that dispersion binds, as it does a large adsorbed molecule, far too high.", "search": "Paths were searched with the potential PET-MAD (PET-MAD-S 1.6, learned from r²SCAN without spin), with D3(BJ) added. From 6 choices of reacting atoms it relaxed 106 poses with the bonds half made, tried to climb from 14 of them to saddles, and drove the bonds from 10 other starts, and found 10 paths, repeats included. The choices were of these sorts: over two bonded atoms; over two atoms that aren't bonded. 4 of the lowest paths were then tried in DFT. The record gives one that runs downhill from the gas if there is one, and otherwise the lowest, preferring those without side reactions. Each saddle has a negative curvature in DFT, and was followed down on both sides. A lower path, or another reaction altogether, may exist. Any barrier between the gas and the path's start wasn't searched for in DFT. Beside those counts, a second search from 29 new starts, with another learned potential, offered DFT two further paths. The lowest product was also sought by a second search, from new starts.", "zero_point_terms": "They are harmonic, from the vibrations of 18 atoms at and around the reacting bonds, with all the others held."}, "known_errors": ["This sort of step hasn't been checked against measurements. Where 17 saddles from the same search were set against experiments, mostly for small molecules on silicon and metals, r²SCAN+rVV10's energy from the gas was off by 0.38 eV on average (70% of their mean size), and too low in 16. In a related check of 14 measured bonds of H, O, Cl and I atoms to metals, r²SCAN+rVV10 overbound by a mean 12% (28% in the four with a halogen), where RPBE erred by 5%.", "In a random 44 steps with a whole barrier, a harder search from another seed moved that by a mean 0.04 eV (3%), and lowered no highest saddle by over 0.05 eV, but in two it found only a barrier 0.3 or 0.5 eV (5 or 48%) higher. Of eight with a partial or stray path, it lowered one by 1.05 eV (75% of those barriers' mean). Of 11 with no barrier, it gave a saddle in one. ", "Energies are electronic ones, extrapolated to no smearing, with no zero-point, thermal or entropy terms and no spin–orbit coupling. They hold for this slab and coverage, and the slab's size wasn't varied for this case.", "A surface that earlier steps prepared may not be in its lowest form. "], "doubts": ["Some of these results are doubtful; see the notes after them."], "reacting_bonds": {"mechanism_searched": "The molecule's F goes to Mo. Its H goes to NH₂, which leaves as NH₃.", "site_and_mechanism": "over two atoms that aren't bonded", "bonds_to_form": ["Mo79–F101", "N81–H102"], "bonds_to_break": ["F101–H102"], "bonds_free_to_break_or_stay": ["N81–Mo80", "N81–Mo93"]}, "outcome": "One saddle was found on the path. The step's largest rise is from the path's end to the products apart.", "values": [{"quantity": "barrier", "definition": "The energy of the saddle less that of the adsorbed complex. The path itself starts 0.45 eV above the latter, and no barrier between those two was calculated.", "eV": {"r²SCAN+rVV10": 0.46, "rev-vdW-DF2": 0.44, "RPBE": 0.37}, "agreement": "The slab's 2 methods with dispersion span 0.02 eV, or 4% of r²SCAN+rVV10's value.", "zero_point_term_to_add_eV": {"r²SCAN+rVV10": -0.03}}, {"quantity": "saddle's energy from the gas", "definition": "The energy of the saddle less that of the reactants apart. It's negative where the saddle lies below the gas's level.", "eV": {"r²SCAN+rVV10": -0.5, "rev-vdW-DF2": -0.34, "RPBE": 0.04}, "agreement": "The slab's 2 methods with dispersion agree on the sign, and span 0.16 eV, or 32% of r²SCAN+rVV10's value. RPBE, without dispersion, has the opposite sign to r²SCAN+rVV10.", "zero_point_term_to_add_eV": {"r²SCAN+rVV10": 0.02}}, {"quantity": "reverse barrier", "definition": "The energy of the saddle less that of the path's end.", "eV": {"r²SCAN+rVV10": 1.09, "rev-vdW-DF2": 1.04, "RPBE": 1.06}, "agreement": "The slab's 2 methods with dispersion span 0.05 eV, or 5% of r²SCAN+rVV10's value.", "zero_point_term_to_add_eV": {"r²SCAN+rVV10": -0.13}}, {"quantity": "largest rise", "definition": "Each method's own largest rise from one state to a later one, between the reactants and the products, among the states that it calculated. In r²SCAN+rVV10 it's from the path's end to the products apart. In r²SCAN+rVV10 its surface after the step lies 0.36 eV above the lowest product found, so a better way to the gas may need up to that much less.", "eV": {"r²SCAN+rVV10": 1.94, "rev-vdW-DF2": 1.79, "RPBE": 1.13}, "agreement": "The slab's 2 methods with dispersion span 0.15 eV, or 8% of r²SCAN+rVV10's value.", "zero_point_term_to_add_eV": {"r²SCAN+rVV10": -0.15}}, {"quantity": "adsorption energy", "definition": "The energy of the adsorbed complex less that of the reactants apart. It's negative where the gas binds, before it reacts. Only places near the reacting sites were searched.", "eV": {"rev-vdW-DF2": -0.78, "RPBE": -0.33}, "zero_point_term_to_add_eV": {"r²SCAN+rVV10": 0.05}}, {"quantity": "reaction energy", "definition": "The energy of the products apart less that of the reactants apart. It's negative where the step releases energy. The surface after was relaxed from this path's end, and may not be in its lowest form.", "eV": {"r²SCAN+rVV10": 0.35, "rev-vdW-DF2": 0.41, "RPBE": 0.11}, "agreement": "The slab's 2 methods with dispersion agree on the sign, and span 0.06 eV, or 17% of r²SCAN+rVV10's value. RPBE, without dispersion, has the same sign as r²SCAN+rVV10.", "zero_point_term_to_add_eV": {"r²SCAN+rVV10": 0.0}}, {"quantity": "reaction energy to the lowest product found", "definition": "The same equation's energy, to the lowest product of a separate search over sites and conformers, which a learned potential proposed and DFT relaxed. No path to that product was calculated. This case's series take this value. Its route or site: over two bonded atoms. In it Mo80 is bonded to F101, N84, Mo72, Mo56, Mo65 and Mo94; Mo93 is bonded to N64, N88, F101 and F99; F101 is bonded to Mo80 and Mo93.", "eV": {"r²SCAN+rVV10": 0.0, "rev-vdW-DF2": 0.08, "RPBE": -0.17}, "agreement": "The slab's 2 methods with dispersion span 0.08 eV."}, {"quantity": "reaction energy before anything leaves", "definition": "The energy of the path's end less that of the reactants apart.", "eV": {"r²SCAN+rVV10": -1.59, "rev-vdW-DF2": -1.38, "RPBE": -1.02}, "agreement": "The slab's 2 methods with dispersion agree on the sign, and span 0.21 eV, or 13% of r²SCAN+rVV10's value. RPBE, without dispersion, has the same sign as r²SCAN+rVV10.", "zero_point_term_to_add_eV": {"r²SCAN+rVV10": 0.14}}, {"quantity": "desorption energy of what leaves", "definition": "The energy of the products apart less that of the path's end. It includes the surface's relaxation afterwards, and no barrier to it was searched for. In r²SCAN+rVV10 its surface after the step lies 0.36 eV above the lowest product found, so a better way to the gas may need up to that much less.", "eV": {"r²SCAN+rVV10": 1.94, "rev-vdW-DF2": 1.79, "RPBE": 1.13}, "agreement": "The slab's 2 methods with dispersion agree on the sign, and span 0.15 eV, or 8% of r²SCAN+rVV10's value. RPBE, without dispersion, has the same sign as r²SCAN+rVV10.", "zero_point_term_to_add_eV": {"r²SCAN+rVV10": -0.15}}], "rate_constants": {"about": "log₁₀ of rates in s⁻¹ over one saddle at one site, by harmonic transition-state theory. Each takes its method's energies, and r²SCAN+rVV10's quantum vibrations of the atoms that the zero-point terms cover, with those under 50 cm⁻¹ raised to that. The spread is that of the methods with dispersion. It isn't the whole error, since tunnelling, other paths, anharmonic motion and the other atoms' entropy are left out. None is given where a barrier is too low for the theory, or from a molecule that the method binds by under 3kT. They haven't been checked against measurements, and aren't rates of growth or etching.", "tables": [{"of": "From the gas over the saddle. It's for a free site and an ideal gas at 1 Torr, and holds while adsorbed molecules mostly desorb again. None is given where they would mostly fill the site. The products lie above this saddle, so the whole step can be far slower.", "rates": [{"celsius": 600, "log10_per_second": {"r²SCAN+rVV10": null, "rev-vdW-DF2": 4.6, "RPBE": 2.4}}]}, {"of": "From the adsorbed complex over the saddle. The molecule can desorb instead, so this doesn't rank gases by how readily they react. The products lie above this saddle, so the whole step can be far slower.", "rates": [{"celsius": 25, "log10_per_second": {"r²SCAN+rVV10": 5.6, "rev-vdW-DF2": 5.9, "RPBE": 7.0}, "spread_in_decades": 0.3}, {"celsius": 250, "log10_per_second": {"r²SCAN+rVV10": 8.8, "rev-vdW-DF2": 9.0, "RPBE": 9.6}, "spread_in_decades": 0.2}, {"celsius": 600, "log10_per_second": {"r²SCAN+rVV10": 10.6, "rev-vdW-DF2": 10.7, "RPBE": 11.1}, "spread_in_decades": 0.1}]}, {"of": "Backwards from the path's end over the saddle. The molecule can desorb instead, so this doesn't rank gases by how readily they react.", "rates": [{"celsius": 25, "log10_per_second": {"r²SCAN+rVV10": -3.8, "rev-vdW-DF2": -3.1, "RPBE": -3.4}, "spread_in_decades": 0.7}, {"celsius": 250, "log10_per_second": {"r²SCAN+rVV10": 3.2, "rev-vdW-DF2": 3.6, "RPBE": 3.5}, "spread_in_decades": 0.4}, {"celsius": 600, "log10_per_second": {"r²SCAN+rVV10": 7.0, "rev-vdW-DF2": 7.2, "RPBE": 7.1}, "spread_in_decades": 0.2}]}]}, "notes": ["In rev-vdW-DF2 the atoms' moments differ much from r²SCAN+rVV10's in the surface before the step, the saddle, the path's end, the adsorbed complex and the surface after the step.", "In RPBE the atoms' moments differ much from r²SCAN+rVV10's in the surface before the step, the saddle, the path's end, the adsorbed complex and the surface after the step."], "states": {"about": "All of these are r²SCAN+rVV10's, unless a key names another method. An atom's number is its place in the cell, and a bonded neighbour is any atom within about 1.3 times the sum of the covalent radii, which at a saddle can be a mere contact. Energies count from the surface before the step, with any arriving gas far away. An imaginary wavenumber is from DFT's curvature along a direction that the optimiser's model gave, so its size is a lower limit. Stiff vibrations are the harmonic ones above 1300 cm⁻¹, of the atoms around the reacting bonds alone. Atoms' moments are Hirshfeld's. Where a molecule has no bound empty level, its LUMO is a state of its box. A d band's centre is taken from 10 eV below the Fermi level to 5 eV above. The dipole is the whole cell's, and is positive where its positive end is on top.", "in_order": [{"state": "the surface before the step", "is": "a minimum", "lengths_Å": {"N81–Mo80": 2.11, "N81–Mo93": 2.21}, "stiff_vibrations_per_cm": [1528, 3416, 3532], "bonded_neighbours_Å": {"Mo79": "N83 2.14, N88 2.20, Mo71 2.68, Mo72 2.69", "Mo80": "N81 2.11, N84 2.26, Mo72 2.56, Mo56 2.63, Mo65 2.73, Mo94 3.21", "N81": "H98 1.01, H100 1.02, Mo80 2.11, Mo93 2.21", "Mo93": "N64 2.01, N88 2.12, N81 2.21, F99 2.24"}, "bader_charges_e": {"Mo79": 0.62, "Mo80": 0.69, "N81": -1.26, "Mo93": 1.18}, "moments_muB": {"cell": 0.14, "Mo79": 0.02, "Mo80": -0.03, "N81": 0.0, "Mo93": -0.02}, "work_function_eV": 3.92, "d_band_centres_from_the_fermi_level_eV": {"Mo79": -0.58, "Mo80": -0.45, "Mo93": -0.54}, "cell's_moment_by_method_muB": {"r²SCAN+rVV10": 0.1, "rev-vdW-DF2": 0.0, "RPBE": 0.0}, "dipole_e_Å": 0.18}, {"state": "the arriving gas", "is": "a molecule of HF", "lengths_Å": {"F101–H102": 0.92}, "stiff_vibrations_per_cm": [4095], "bonded_neighbours_Å": {"F101": "H102 0.92", "H102": "F101 0.92"}, "bader_charges_e": {"F101": -0.72, "H102": 0.72}, "homo_lumo_gap_eV": {"r²SCAN+rVV10": 9.73}}, {"state": "the adsorbed complex", "is": "a minimum off the path, the lowest that was found with the gas whole, which may lie at another site", "lengths_Å": {"F101–H102": 1.04, "F101–Mo95": 2.25, "H102–F97": 1.29}, "stiff_vibrations_per_cm": [1525, 1885, 3431, 3529], "bonded_neighbours_Å": {"Mo95": "N62 2.03, N86 2.10, N83 2.22, F101 2.25", "F97": "Mo94 2.09", "F101": "H102 1.04, Mo95 2.25", "H102": "F101 1.04"}, "bader_charges_e": {"Mo95": 1.12, "F97": -0.76, "F101": -0.78, "H102": 0.74, "sum over the atoms from the gas": -0.04}, "moments_muB": {"cell": 0.12, "Mo95": 0.0, "F97": 0.0, "F101": 0.0, "H102": 0.0}, "work_function_eV": 3.93, "dipole_e_Å": 0.17, "other_bonds_since_the_reactants": "Mo95–F101 formed"}, {"state": "the path's start", "is": "a minimum", "energy_eV": -0.51, "lengths_Å": {"Mo79–F101": 2.34, "N81–H102": 1.84, "F101–H102": 0.97, "N81–Mo80": 2.19, "N81–Mo93": 2.28}}, {"state": "the saddle", "is": "a saddle", "energy_eV": -0.5, "lengths_Å": {"Mo79–F101": 2.27, "N81–H102": 1.54, "F101–H102": 1.04, "N81–Mo80": 2.23, "N81–Mo93": 2.34}, "angles_deg": {"H102–F101–Mo79": 98, "F101–H102–N81": 164, "Mo80–N81–H102": 127, "Mo93–N81–H102": 79}, "imaginary_wavenumber_per_cm": 179, "stiff_vibrations_per_cm": [1540, 1955, 3387, 3469], "bonded_neighbours_Å": {"Mo79": "N83 2.15, N88 2.22, F101 2.27, Mo72 2.67, Mo71 2.74", "Mo80": "N81 2.23, N84 2.29, Mo72 2.57, Mo56 2.60, Mo65 2.72, Mo94 3.18", "N81": "H100 1.02, H98 1.02, Mo80 2.23, Mo93 2.34", "Mo93": "N64 2.00, N88 2.15, N81 2.34, F99 2.19", "F101": "H102 1.04, Mo79 2.27", "H102": "F101 1.04"}, "bader_charges_e": {"Mo79": 0.8, "Mo80": 0.59, "N81": -1.31, "Mo93": 1.12, "F101": -0.76, "H102": 0.66}, "moments_muB": {"cell": -0.09, "Mo79": 0.02, "Mo80": -0.03, "N81": 0.0, "Mo93": -0.02, "F101": 0.0, "H102": 0.0}, "work_function_eV": 3.99, "dipole_e_Å": 0.12}, {"state": "the path's end", "is": "a minimum", "energy_eV": -1.59, "lengths_Å": {"Mo79–F101": 2.23, "N81–H102": 1.02, "F101–H102": 1.91, "N81–Mo80": 2.23, "N81–Mo93": 3.42}, "stiff_vibrations_per_cm": [1635, 1644, 3348, 3434, 3537], "bonded_neighbours_Å": {"Mo79": "N83 2.18, N88 2.25, F101 2.23, Mo72 2.62, Mo71 2.80", "Mo80": "N81 2.23, N84 2.24, Mo56 2.64, Mo65 2.64, Mo72 2.64, Mo93 3.09, Mo94 3.17", "N81": "H98 1.01, H102 1.02, H100 1.02, Mo80 2.23", "Mo93": "N64 2.02, N88 2.13, F99 2.17, F101 2.19, Mo80 3.09", "F101": "Mo93 2.19, Mo79 2.23", "H102": "N81 1.02"}, "bader_charges_e": {"Mo79": 0.83, "Mo80": 0.58, "N81": -1.18, "Mo93": 1.15, "F101": -0.75, "H102": 0.45}, "moments_muB": {"cell": -0.2, "Mo79": 0.02, "Mo80": -0.04, "N81": 0.0, "Mo93": -0.02, "F101": 0.0, "H102": 0.0}, "work_function_eV": 3.93, "dipole_e_Å": 0.17, "other_bonds_since_the_reactants": "Mo93–F101 formed"}, {"state": "the surface after the step", "is": "a minimum", "lengths_Å": {"Mo79–F101": 2.19}, "bonded_neighbours_Å": {"Mo79": "F101 2.19, N83 2.19, N88 2.25, Mo72 2.61, Mo71 2.82", "Mo80": "N84 2.20, 8 Mo at 2.61 to 3.15", "Mo93": "N64 2.02, N88 2.14, F101 2.17, F99 2.17, Mo80 3.12", "F101": "Mo93 2.17, Mo79 2.19"}, "bader_charges_e": {"Mo79": 0.85, "Mo80": 0.38, "Mo93": 1.17, "F101": -0.73}, "moments_muB": {"cell": -0.23, "Mo79": 0.03, "Mo80": -0.02, "Mo93": -0.02, "F101": 0.0}, "work_function_eV": 4.31, "cell's_moment_by_method_muB": {"r²SCAN+rVV10": 0.2, "rev-vdW-DF2": 0.0, "RPBE": 0.0}, "dipole_e_Å": -0.13, "other_bonds_since_the_reactants": "Mo93–F101 formed"}, {"state": "the leaving gas", "is": "a molecule of NH₃", "lengths_Å": {"N81–H102": 1.01}, "stiff_vibrations_per_cm": [1669, 1669, 3475, 3591, 3592], "bonded_neighbours_Å": {"N81": "H98 1.01, H100 1.01, H102 1.01", "H102": "N81 1.01"}, "bader_charges_e": {"N81": -1.05, "H102": 0.35}, "homo_lumo_gap_eV": {"r²SCAN+rVV10": 6.23}}]}, "structures": {"about": "Positions in Å of the reacting groups and the atoms that hold them, with the vacuum along +z. The minima and saddles are r²SCAN+rVV10's. The slab is periodic in its plane, so two bonded atoms may be printed a cell apart.", "the path's start": "Mo56 12.02 12.02 10.26; N64 10.52 10.52 10.13; Mo65 15.02 12.05 10.30; Mo71 9.02 6.02 10.31; Mo72 12.00 8.98 10.29; Mo79 10.54 7.52 12.00; Mo80 13.41 10.47 11.83; N81 12.17 10.28 13.62; N83 12.02 5.99 12.32; N84 15.04 8.96 12.38; N88 8.90 8.96 12.40; Mo93 10.45 10.42 12.13; Mo94 13.66 13.64 12.14; H98 12.67 9.59 14.18; F99 10.34 12.17 13.48; H100 12.12 11.14 14.17; F101 10.85 7.96 14.28; H102 11.10 8.89 14.14", "the saddle": "Mo56 12.02 12.02 10.26; N64 10.53 10.52 10.12; Mo65 15.02 12.05 10.30; Mo71 9.02 6.02 10.31; Mo72 12.00 8.98 10.29; Mo79 10.55 7.53 12.01; Mo80 13.41 10.47 11.82; N81 12.19 10.22 13.67; N83 12.02 5.99 12.32; N84 15.04 8.96 12.38; N88 8.90 8.96 12.40; Mo93 10.45 10.43 12.12; Mo94 13.66 13.63 12.14; H98 12.86 9.64 14.17; F99 10.36 12.14 13.48; H100 12.09 11.08 14.22; F101 10.95 8.06 14.18; H102 11.32 9.01 14.04", "the path's end": "Mo56 12.01 12.02 10.29; N64 10.54 10.52 10.11; Mo65 15.01 12.04 10.31; Mo71 9.01 6.00 10.31; Mo72 11.99 8.98 10.29; Mo79 10.56 7.60 12.00; Mo80 13.50 10.50 11.85; N81 13.23 10.65 14.05; N83 12.00 6.01 12.35; N84 15.06 8.97 12.35; N88 8.81 8.97 12.32; Mo93 10.43 10.34 12.12; Mo94 13.68 13.66 12.13; H98 14.07 10.38 14.55; F99 10.54 11.99 13.52; H100 13.01 11.62 14.31; F101 11.02 8.95 13.71; H102 12.47 10.04 14.34"}, "notes_on_the_results": {"doubts": ["In r²SCAN+rVV10 this slab is slightly lower with weak magnetic moments, which may be an artefact of the functional.", "The path's start lies 0.45 eV above the adsorbed complex. No path up to it was converged, so a higher saddle may lie there.", "One of the potential's lowest adsorbed complexes reacted as DFT relaxed it, by this step or another, so there may be a way with no barrier.", "The program warned of the electronic state or energy of the surface after the step (unconfirmed state)."]}, "run_times": ["search for the lowest product with the learned potential PET-MAD and D3(BJ), 3 runs (98 to 102 atoms): 237 to 455 s each on 16 vCPUs (AMD EPYC).", "r²SCAN+rVV10 relaxation, with the learned potential PET-MAD choosing the steps (96 atoms): 303 s on 16 vCPUs (AMD EPYC).", "r²SCAN+rVV10 single point, with a search for lower electronic states (96 atoms): 7,326 s on 16 vCPUs (Intel Xeon).", "r²SCAN+rVV10 relaxation of a molecule in the DFT code, with the learned potential PET-MAD choosing the steps, 3 runs (2 to 4 atoms): 11 to 23 s each on 8 vCPUs (AMD EPYC, Intel Xeon).", "r²SCAN+rVV10 single point of a molecule in the DFT code, with a search for lower electronic states, 3 runs (2 to 4 atoms): 17 to 40 s each on 8 vCPUs (AMD EPYC, Intel Xeon).", "r²SCAN+rVV10 relaxation, with the learned potential PET-MAD choosing the steps, 19 runs (98 to 102 atoms): 1,062 to 8,237 s each on 32 vCPUs (AMD EPYC, AMD EPYC 9755, Intel Xeon).", "r²SCAN+rVV10 single point, with a search for lower electronic states, 22 runs (98 to 102 atoms): 985 to 4,670 s each on 32 vCPUs (AMD EPYC, AMD EPYC 9755, Intel Xeon, Intel Xeon 6975P-C).", "relaxations with the learned potential PET-MAD and D3(BJ), 2 runs (98 to 100 atoms): 103 to 258 s each on 8 vCPUs (AMD EPYC, Intel Xeon).", "search for the step's paths with the learned potential PET-MAD and D3(BJ) (102 atoms): 2,461 s on 16 vCPUs (AMD EPYC).", "starts for a second search with the learned potential PET-MAD and D3(BJ) (102 atoms): 345 s on 8 vCPUs (AMD EPYC).", "searches for saddles and their ends with a learned potential, and not DFT (102 atoms): 61 s on one shared H100.", "single points on a second search's paths with the learned potential PET-MAD and D3(BJ) (102 atoms): 239 s on 4 vCPUs (AMD EPYC).", "r²SCAN+rVV10 search for saddles and their ends in the DFT code, with the learned potential PET-MAD choosing the steps (102 atoms): 16,827 s on 32 vCPUs (AMD EPYC).", "first guesses at the step's saddles with the learned potential PET-MAD and D3(BJ) (102 atoms): 503 s on 16 vCPUs (AMD EPYC).", "relaxations with a learned potential, and not DFT (98 atoms): 26 s on one shared H100.", "checks of the proposed structures with the learned potential PET-MAD and D3(BJ) (102 atoms): 44 s on 8 vCPUs (Intel Xeon).", "rev-vdW-DF2 single point, with a search for lower electronic states, 2 runs (98 to 100 atoms): 276 to 287 s each on 32 vCPUs (AMD EPYC).", "RPBE single point, with a search for lower electronic states, 2 runs (98 to 100 atoms): 257 to 306 s each on 32 vCPUs (AMD EPYC).", "rev-vdW-DF2 single point of a molecule in the DFT code, with a search for lower electronic states, 2 runs (2 to 4 atoms): 9 to 10 s each on 8 vCPUs (AMD EPYC).", "RPBE single point of a molecule in the DFT code, with a search for lower electronic states, 2 runs (2 to 4 atoms): 6 to 7 s each on 8 vCPUs (AMD EPYC).", "rev-vdW-DF2 single points on 4 structures in the DFT code, with a search for lower electronic states (102 atoms): 1,209 s on 32 vCPUs (AMD EPYC).", "RPBE single points on 4 structures in the DFT code, with a search for lower electronic states (102 atoms): 1,458 s on 32 vCPUs (AMD EPYC).", "r²SCAN+rVV10 force constants by finite differences in the DFT code, 5 runs (98 to 102 atoms): 5,054 to 12,379 s each on 32 vCPUs (AMD EPYC, Intel Xeon).", "r²SCAN+rVV10 force constants by finite differences in the DFT code, 2 runs (2 to 4 atoms): 25 to 42 s each on 8 vCPUs (AMD EPYC)."]}